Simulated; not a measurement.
{"formula": "Gd3Ga5O12", "space_group": "Ia-3d", "property": "the gap and the moments in a hybrid functional", "method": {"name": "a hybrid functional, starting from the crystal as relaxed in r²SCAN", "program": "dft", "settings": {"hybrid": "PBE0"}, "run_in": "PBE0", "as_run": ["The DFT code calculated the crystal as relaxed in r²SCAN, with no atom moved and in its magnetic order, in PBE0, which has 25% exact exchange at every range, with the rest of exchange and correlation from PBE."], "in_general": "Bands and any moments are made self-consistent in the hybrid from the ground state's magnetic order, with atoms held and without spin–orbit coupling. The less a crystal screens, the more exact exchange it needs. In our tests against 125 nonmagnetic solids' measured gaps, HSE06 was mostly nearer where PBE0 gave under 5 eV, which averaged 0.5 too wide. PBE0 was nearer above. Beyond 6.5 eV both fell short. The DFT code gives the levels and the moments, and our own scripts find the band edges among them."}, "notes": ["The DFT code calculated the crystal as relaxed in r²SCAN, with no atom moved and in its magnetic order, in PBE0, which has 25% exact exchange at every range, with the rest of exchange and correlation from PBE."], "structure": {"cell": {"a": 12.376}, "sites": [["Gd", "24c", 0.125, 0, 0.25], ["Ga", "16a", 0, 0, 0], ["Ga", "24d", 0.375, 0, 0.25], ["O", "96h", 0.0287, 0.0539, 0.6493]], "relaxed_in": "r²SCAN", "starting_structure": "a measured one from the Crystallography Open Database"}, "values": {"band_gap_by_PBE0_in_eV": 5.89}, "notes_on_the_results": {"notes": ["Band gap (PBE0): 5.89 eV, direct, at Γ. r²SCAN's own gap is 4.05 eV, and direct.", "Moments in PBE0: Gd 6.90 (6.88 before) μB, with a net moment of 0.00 μB per formula unit."]}, "run_times": {"this_calculation": ["PBE0 single point with band energies (80 atoms, 2×2×2 k-mesh, bands at 1 k-point, spin-polarised): 16 min on 32 vCPUs (Intel Xeon)."]}}